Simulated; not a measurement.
{"formula": "LaRu4P12", "space_group": "Im-3", "property": "the elastic constants, and the bulk, shear and Young's moduli", "method": {"name": "small strains, starting from the crystal as relaxed in vdW-DF-cx", "program": "VASP 6.6.1", "run_in": "vdW-DF-cx", "as_run": ["VASP strained the relaxed crystal, in vdW-DF-cx."], "in_general": "The cell is strained slightly along each independent direction, its atoms are relaxed, and the elastic constants are read from the stresses, in the ground state's own method and magnetic order. The moduli are Hill's means for a dense polycrystal at 0 K. They say how a perfect crystal gives at first, and nothing of when it yields or breaks. Our DFT code, VASP or ABINIT gives the forces and stresses, and our own scripts fit the constants to them. Outside our DFT code they also relax the atoms, and they correct VASP's stress for its cutoff."}, "notes": ["VASP strained the relaxed crystal, in vdW-DF-cx."], "structure": {"cell": {"a": 8.058}, "sites": [["La", "2a", 0, 0, 0], ["Ru", "8c", 0.25, 0.25, 0.25], ["P", "24g", 0, 0.1448, 0.3576]], "relaxed_in": "vdW-DF-cx", "starting_structure": "a calculated one from the Materials Project"}, "values": {"bulk_modulus_in_GPa": 174, "shear_modulus_in_GPa": 104, "Young's_modulus_in_GPa": 260}, "notes_on_the_results": {"notes": ["Elastic constants in GPa (atoms relaxed under strains of about 2%): C₁₁ = 311, C₁₂ = 106, C₄₄ = 105.", "A polycrystal, by Hill's mean: bulk modulus 174 GPa, shear modulus 104 GPa, Young's modulus 260 GPa, Poisson's ratio 0.25."]}, "run_times": {"this_calculation": ["The learned potential PET-OMat, finite-difference Hessian to precondition DFT's relaxation, 2 runs (17 atoms): 11 s each on 4 vCPUs (AMD EPYC).", "VASP, vdW-DF-cx relaxation in a fixed cell for the elastic constants, 2 runs (17 atoms, 9×9×9 k-mesh): 17 min (3 steps) and 24 min (4 steps) on 32 vCPUs.", "Together these used 22 vCPU-hours."]}}